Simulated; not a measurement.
{"formula": "Mg7Pd2Zn", "space_group": "P3m1", "property": "relaxed structure and formation energy", "method": {"name": "r²SCAN", "program": "dft", "known_error": "On alloys and other crystals with few anions or none in our tests, it missed measured formation enthalpies by 0.05 eV per atom and volumes by 1.5% on average. Its competing phases and elements may have used any of our builds. Put on one zero, their energies agreed within 0.13 meV per atom in nine of ten, but about one magnetic run in fifty ended in another state."}, "notes": ["A learned potential took the relaxation's first steps, and DFT finished it. No distortion of lower symmetry was looked for, except any that an order of spins or orbitals brings, so the crystal may be unstable against one.", "The hull is built from a list of measured and predicted phases of these elements, in the same method. Most of those were relaxed by a learned potential and then loosely by DFT, which in a few left the potential's cell as it was.", "In our tests the cohesive energies of 22 transition metals missed by 0.4 eV per atom on average, and a compound carries its elements' errors in proportion.", "The states at the Fermi level are averaged over about 0.1 eV.", "A label such as Mg1 counts that element's sites, in the structure's order.", "The formation energy is relative to hcp Mg, fcc Pd (ferromagnetic in r²SCAN, unlike the real metal; the moments lower that metal by about 10 meV per Pd atom) and hcp Zn.", "Our list of phases has no other structure of this formula, so none was compared."], "values": {"formation_energy_eV_per_atom": -0.265, "energy_above_hull_meV_per_atom": 105, "cohesive_energy_eV_per_atom": 2.43, "band_gap_eV": 0.0, "states_at_fermi_level_per_eV_per_atom": 0.36, "unenhanced_sommerfeld_coefficient_mJ_per_K2_per_mol_of_atoms": 0.85, "density_g_per_cm3": 3.72, "volume_Å3_per_atom": 20.03, "magnetic_order": "none", "dimensions_of_bonding": 3, "is_polar": true, "nearest_neighbours_Å": {"Mg–Pd": 2.59, "Mg–Zn": 2.7, "Mg–Mg": 2.88}, "neighbours": {"Mg1": "4 Pd (1 at 2.59 and 3 at 2.93 Å) and 7 Mg (1 at 2.88, 3 at 3.07 and 3 at 3.11 Å)", "Mg2": "8 Mg at 2.88 to 3.00 Å, 3 Pd at 3.09 Å and 3 Zn at 3.19 Å", "Mg3": "1 Pd at 2.61 Å, 3 Zn at 2.90 Å and 7 Mg (1 at 3.00, 3 at 3.18 and 3 at 3.20 Å)", "Mg4": "3 Zn at 2.70 Å, 1 Pd at 2.82 Å and 6 Mg (3 at 2.91 and 3 at 3.18 Å)", "Mg5": "4 Pd (3 at 2.81 and 1 at 2.91 Å) and 6 Mg (3 at 3.11 and 3 at 3.17 Å)", "Mg6": "3 Pd at 2.65 Å, 6 Mg (3 at 2.95 and 3 at 3.07 Å) and 1 Zn at 3.10 Å", "Mg7": "3 Pd at 2.76 Å, 1 Zn at 3.02 Å and 6 Mg (3 at 3.17 and 3 at 3.20 Å)", "Pd1": "8 Mg at 2.59 to 2.81 Å [cube]", "Pd2": "11 Mg at 2.65 to 3.09 Å", "Zn": "11 Mg at 2.70 to 3.19 Å"}, "lowest_mixture_of_other_formulas": [{"formula": "Mg26Pd7", "space_group": "Fm-3", "share_of_atoms": 0.733, "formation_energy_eV_per_atom": -0.366, "structure_is_by_analogy": true}, {"formula": "Mg2PdZn3", "space_group": "R-3m", "share_of_atoms": 0.167, "formation_energy_eV_per_atom": -0.409, "structure_is_from": "Alexandria"}, {"formula": "Mg4PdZn", "space_group": "I422", "share_of_atoms": 0.1, "formation_energy_eV_per_atom": -0.331, "structure_is_from": "Alexandria"}], "energy_above_that_mixture_meV_per_atom": 105}, "structure": {"cell": {"a": 4.571, "c": 11.072}, "sites": [["Mg", "1a", 0, 0, 0], ["Mg", "1a", 0, 0, 0.2598], ["Mg", "1a", 0, 0, 0.5307], ["Mg", "1b", "1/3", "2/3", 0.3702], ["Mg", "1b", "1/3", "2/3", 0.852], ["Mg", "1c", "2/3", "1/3", 0.1411], ["Mg", "1c", "2/3", "1/3", 0.6941], ["Pd", "1a", 0, 0, 0.766], ["Pd", "1b", "1/3", "2/3", 0.1152], ["Zn", "1c", "2/3", "1/3", 0.4214]], "relaxed_in": "r²SCAN", "before_relaxation": {"source": "a calculated one from the Alexandria database", "space_group": "P3m1", "cell": {"a": 4.599, "c": 11.146}, "sites": [["Mg", "1a", 0, 0, 0], ["Mg", "1a", 0, 0, 0.2596], ["Mg", "1a", 0, 0, 0.5296], ["Mg", "1b", "1/3", "2/3", 0.371], ["Mg", "1b", "1/3", "2/3", 0.8521], ["Mg", "1c", "2/3", "1/3", 0.1392], ["Mg", "1c", "2/3", "1/3", 0.6938], ["Pd", "1a", 0, 0, 0.7657], ["Pd", "1b", "1/3", "2/3", 0.1156], ["Zn", "1c", "2/3", "1/3", 0.4204]]}}, "notes_on_the_results": {"notes": ["No lower state came from starting with parallel spins."]}, "run_times": {"relaxation_and_ground_state": ["The learned potential PET-MAD, first guess at the structure, which DFT may not use (10 atoms): 11 s on 4 vCPUs (AMD EPYC).", "r²SCAN single point, 5 runs (10 atoms): from 14 s (243 k-points, light settings) to 30 s (605 k-points) on 4 vCPUs (Intel Xeon), summing to 1.9 min.", "r²SCAN relaxation, 2 runs (10 atoms): 11 s (243 k-points, 5 steps) and 15 s (605 k-points, 4 steps) on 16 vCPUs (AMD EPYC).", "r²SCAN single point with band energies (10 atoms, 243 k-points, bands at 139 k-points): 10 s on 16 vCPUs (AMD EPYC).", "Together these used 18 vCPU-minutes."]}}